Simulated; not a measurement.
{"property": "adsorption energy", "adsorbate": "TiCl4", "adsorbate_name": "titanium tetrachloride", "adsorbate_formula": "Cl4Ti", "surface": "bare Ru(10-10)", "series": ["Adsorption of the compounds MCl4 on bare Ru(10-10), changing the central atom M"], "definition": "The energy of the slab with one adsorbate, less those of the relaxed clean slab and the free adsorbate, so that a negative one means binding. It has no zero-point, thermal or spin–orbit term.", "method": "Plane-wave PAW DFT, with a dipole correction and Gaussian smearing of 0.2 eV, extrapolated to none. r²SCAN+rVV10 relaxed the slabs at a cutoff of 570 eV with a Γ-centred 3×3 mesh. rev-vdW-DF2 and vdW-DF2 each relaxed the lowest structure and its references again, with no search of its own (so a looser form may be lower in it) and with the slab scaled to its own lattice, at 510 eV (570 for vdW-DF2). The free adsorbate is in a box, at Γ with 0.01 eV of smearing. The DFT code's cutoffs are the middle of a smooth edge, and its single points have its search for lower electronic states. The slab's runs have no spin, though r²SCAN+rVV10 would lower the clean one's free energy at this smearing by 0.22 eV by making it magnetic, which is probably an artefact.", "slab": "The slab was cut from the bulk crystal, with 8 atomic layers. The lowest 4 are held at the bulk's places. Its cell has 64 Ru, and one adsorbate on one side, which is 1.09 per nm².", "search": "The learned potential PET-MAD with D3 and another learned potential proposed poses from 208 starts and 48 further moves. DFT took a few steps in 10 trials, and went on to relax 4. The search was for the whole molecule, and didn't look for its reactions, whose products may lie much lower. Starts were put in contact, so a barrier may lie between the gas and a structure here.", "known_errors": "Against 16 measured energies of NH₃ and small organic molecules on Cu, Ag, Au and Pt, r²SCAN+rVV10 failed our check. It missed them by 0.22 eV on average (31% of their mean), always binding too strongly, and changes between like cases by 0.22 eV (42%). The other methods' errors in the energies were 11% in rev-vdW-DF2, 34% in vdW-DF2 and 55% in RPBE (4 cases). None of those adsorbates had Cl or Ti. Against the RPA on its own structures, on Cu, Ru, Mo and TiN, r²SCAN+rVV10 bound molecules more strongly by 0.42 eV on average (44%, in 38 cases), and atoms and radicals by 0.45 eV (12%, in 17). rev-vdW-DF2 did so by 21% and 13%. In 70 random cases, two searches that were at least as thorough as this one differed by over 0.05 eV in five (by up to 1.2 eV, or about 50%), and in a sixth only one of them found a minimum with the molecule whole. So a lower structure is missed in a few per cent or more. In 25 cases, 1.3 to 2 times the area moved the energy by 0.02 eV on average (1%), and 0.19 at most. On ten metallic faces two more held layers moved CO's and O's energies by 0.06 eV on average (2%), and by 0.13 at most.", "adsorption_energy_eV": {"r²SCAN+rVV10": -4.72, "rev-vdW-DF2": -4.21, "vdW-DF2": -2.62}, "agreement": "The 3 functionals agree on the sign. They span 2.10 eV, or 44% of r²SCAN+rVV10's value.", "log10_of_the_desorption_rate_per_s": {"about": "Only an estimate, which takes the binding energy for the barrier. Its prefactor of 1e16 per second is assumed, and could be off by two or three powers of ten. Each 0.1 eV of error in the energy is about another, and r²SCAN+rVV10 mostly binds too strongly, so the true rate is probably higher, and may lie outside the range. A reaction may come first.", "150 °C": {"r²SCAN+rVV10": -40, "range_over_the_functionals": [-40, -15]}, "300 °C": {"r²SCAN+rVV10": -26, "range_over_the_functionals": [-26, -7]}}, "in_r²SCAN+rVV10": {"geometry": {"about": "A bond here is a distance within 0.4 Å of the sum of two covalent radii, or 0.3 Å with H.", "binding": "Its Ti is bonded to 4 Ru of the surface; 2 of its Cl are each bonded to 1 Ru of the surface; 2 of its Cl are each bonded to 2 Ru of the surface.", "bonds_to_the_surface": {"adsorbate Ti (which had bonds to 4 Cl) to surface Ru": {"ang": [2.51, 2.69, 2.69, 2.96], "bond_index_ICOBI": [0.73, 0.46, 0.46, 0.26]}, "adsorbate Cl (which had bonds to 1 Ti) to surface Ru": {"ang": [2.39, 2.39, 2.46, 2.46, 2.59, 2.59], "bond_index_ICOBI": [0.35, 0.35, 0.26, 0.26, 0.22, 0.22]}}, "height_of_its_lowest_Ti_over_the_outermost_Ru_ang": 1.58, "its_most_changed_bonds_free_and_adsorbed_ang": {"Ti–Cl": [[2.172, 2.52], [2.172, 2.52], [2.172, 2.498], [2.172, 2.497]]}, "largest_move_in_the_slab_but_for_H_ang": {"Ru": 0.09}, "shortest_distance_to_its_periodic_images_ang": 5.45}, "parts_of_the_energy_eV": {"straining_the_slab": 0.21, "straining_the_adsorbate": 4.42, "between_its_periodic_images_without_the_slab": 0.01, "joining_the_two_in_those_shapes": -9.36}, "rVV10's_term_within_the_whole_eV": -0.84, "bader_charges_e": {"net_on_the_adsorbate's_atoms": -0.66, "at_its_closest_bonds_before_and_after": {"adsorbate Ti (which had bonds to 4 Cl)": [2.03, 1.62], "adsorbate Cl (which had bonds to 1 Ti)": [-0.51, -0.57], "surface Ru": [-0.02, -0.13]}}, "dipole_of_the_free_adsorbate_debye": 0.0, "work_function_clean_and_covered_eV": [4.83, 5.03], "d_band_centre_of_the_clean_site_from_the_fermi_level_eV": {"Ru": -1.82}, "vibrations": {"about": "Harmonic and unscaled. The slab is fixed but for atoms bonded to the adsorbate (unless 6.5 or more times as heavy as their partner), so some modes are partly the slab's. The zero-point change is with all of it fixed. The adsorbed list has only modes with over 12% of their kinetic energy on the adsorbate. Modes against the surface are rough, and those under 100 cm⁻¹ aren't listed.", "free_per_cm": [505, 502, 502, 384, 133, 133, 133, 113, 113], "adsorbed_per_cm": [289, 282, 275, 257, 251, 230, 226, 225, 214, 212, 173, 170, 161, 155, 150, 148, 147, 144, 142, 139, 135, 132, 129, 123, 123, 115], "change_of_zero_point_energy_on_adsorption_eV": 0.0}, "other_relaxed_structures": [{"binding": "Its Ti is bonded to 5 Ru of the surface; 4 of its Cl are each bonded to 1 Ru of the surface.", "closest_bonds": ["adsorbate Ti (which had bonds to 4 Cl) to surface Ru, 2.43 Å", "adsorbate Cl (which had bonds to 1 Ti) to surface Ru, 2.38 Å"], "energy_from_the_same_zero_eV": -4.68}], "structure": {"about": "In Å, from the slab's nearest atom, with z along the outward normal.", "cell_ang": [[10.788, 0.0, 0.0], [-5.394, 8.504, 0.0], [0.0, 0.0, 29.0]], "adsorbate": ["Ti 2.24 2.14 1.53", "Cl 3.92 0.34 2.06", "Cl 0.49 0.52 2.28", "Cl 3.92 3.94 2.06", "Cl 0.49 3.76 2.28"], "nearest_atoms_of_the_slab": ["Ru 0.00 0.00 0.00", "Ru 0.00 4.29 0.00", "Ru 2.72 4.25 -0.07", "Ru 2.72 0.04 -0.07", "Ru 1.32 2.14 -0.81", "Ru 5.38 4.27 -0.05", "Ru 5.38 0.02 -0.05", "Ru 4.05 2.14 -0.80", "Ru 4.06 6.44 -0.77", "Ru 4.06 -2.15 -0.77"]}}, "as_the_other_functionals_relaxed_it": {"rev-vdW-DF2": {"lattice_longer_by_percent": 0.5, "bond_from_its_Ti_to_Ru_ang": 2.54}, "vdW-DF2": {"lattice_longer_by_percent": 3.6, "binding": "Its Ti is bonded to 5 Ru of the surface; 4 of its Cl are each bonded to 1 Ru of the surface.", "bond_from_its_Ti_to_Ru_ang": 2.51}}, "orbital_levels_from_the_vacuum_eV": {"about": "An empty level within 1.2 eV of the vacuum is left out.", "r²SCAN+rVV10": {"free_adsorbate": {"highest_filled": -8.6, "lowest_empty": -4.53}}}, "runs_below": "They are those on the slab with its adsorbate, and any that ran out of memory. The references' had like inputs, and are left out with their warnings. The first steps were stopped after six on purpose, which the DFT code can call a failure.", "run_times": ["relaxations with a learned potential, and not DFT (69 atoms): 12 s on one shared H100.", "search for poses with the learned potential PET-MAD-S 1.6.0 and D3 (69 atoms): 858 s on 16 vCPUs (AMD EPYC).", "r²SCAN+rVV10 first steps from several poses in the DFT code, 3 runs (69 atoms): 809 to 1,683 s each on 8 vCPUs (AMD EPYC).", "r²SCAN+rVV10 relaxation (69 atoms): 382 s on 8 vCPUs (AMD EPYC).", "r²SCAN+rVV10 forces at displaced structures, for vibrations, in the DFT code (69 atoms): 10,975 s on 8 vCPUs (Intel Xeon).", "run in the DFT code that needed more memory: 826 s on 8 vCPUs (Intel Xeon).", "r²SCAN+rVV10 single point (69 atoms): 404 s on 16 vCPUs (AMD EPYC).", "r²SCAN+rVV10 single point, 2 runs (69 atoms): 434 to 681 s each on 8 vCPUs (AMD EPYC, Intel Xeon).", "rev-vdW-DF2 relaxation (69 atoms): 261 s on 8 vCPUs (AMD EPYC).", "rev-vdW-DF2 single point (69 atoms): 72 s on 8 vCPUs (AMD EPYC).", "vdW-DF2 relaxation (69 atoms): 423 s on 8 vCPUs (AMD EPYC).", "vdW-DF2 single point (69 atoms): 103 s on 8 vCPUs (AMD EPYC)."]}